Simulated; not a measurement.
{"formula": "Sc5MgPd6", "space_group": "Immm", "property": "optical response and colour of a metal", "method": {"name": "r²SCAN", "program": "dft", "known_error": "In our tests on 21 metals, its reflectance near 633 nm missed the measured one by 4 percentage points in the median, but by 19 to 28 in copper, TiN and AuAl₂, and in an earlier test by 38 in VN."}, "notes": ["The spectrum is that of independent particles, without local fields or spin–orbit coupling. The free electrons' damping isn't calculated, but taken as 0.1 eV. The transitions between bands are smeared by 0.1 eV, and their lifetimes, which would smooth peaks and dips, are left out.", "A reflectance is a flat surface's at normal incidence, and the colour is that of its mirror reflection in daylight. They and ε are means over polarisations. The film is free-standing and has that mean ε, and the sunlight is AM1.5G. The sphere is far smaller than the wavelength, and a value for a range is a mean over photon energy. The dip is the lowest clear local minimum from 390 to 750 nm, and its place is only rough.", "The lowest plasmon is taken as the first energy at which ε₁ rises through zero with an ε₂ under 2, or under 5 if that zero is sharp. The strongest peak of energy loss can lie far higher. Over 8 eV ε₁ often grazes zero, so the plasmon can be many eV wide, and another zero could have counted. Its energy hasn't been tested against measurement."], "values": {"unscreened_plasma_energy_of_free_electrons_eV": 5.07, "least_unscreened_plasma_energy_over_polarisations_eV": 4.72, "polarisation_of_plasmon_and_onset": "along b", "lowest_plasmon_eV": 10.53, "interband_onset_eV": null, "reflectance_percent": {"450 nm": 30, "550 nm": 38, "633 nm": 58, "650 nm": 63}, "permittivity_at_633_nm": {"ε1": -4.6, "ε2": 5.0}, "dip_in_reflectance": {"wavelength_nm": 400, "reflectance_percent": 25}, "interband_ε2": {"0.5 eV": 74, "0.75 eV": 33, "1 eV": 15, "1.25 eV": 8.5, "1.5 eV": 5.8, "2 eV": 4.7, "3 eV": 5.2, "5 eV": 13}, "plasmonic_quality_−ε1/ε2_at_633_nm": 0.93, "colour_CIELAB": {"L*": 70, "a*": 8, "b*": 14, "C*": 16}, "sunlight_absorbed_by_an_opaque_piece_percent": 35, "daylight_through_a_10_nm_film_percent": 55, "width_of_hyperbolic_range_eV": 0.0, "absorption_of_a_small_sphere_in_water_um2_per_um3": {"400 to 700 nm": 33, "700 to 1350 nm": 4.9}, "mean_interband_ε2_from_800_to_2500_nm": 22}, "structure": {"cell": {"a": 4.645, "b": 6.525, "c": 13.913}, "sites": [["Sc", "2a", 0, 0, 0], ["Sc", "4i", 0, 0, 0.3382], ["Sc", "4j", 0.5, 0, 0.1675], ["Mg", "2d", 0.5, 0, 0.5], ["Pd", "4h", 0, 0.2588, 0.5], ["Pd", "8l", 0, 0.2463, 0.1695]], "relaxed_in": "r²SCAN", "starting_structure": "a calculated one from the Alexandria database"}, "ground_state": {"method": "r²SCAN", "program": "dft", "energy_above_hull_meV_per_atom": 0, "magnetic_order": "none"}, "notes_on_the_results": {"notes": ["The free electrons' plasma energy is 5.07 eV (4.8 along a, 5.6 along b and 4.7 along c). The plasmon is given for light polarised along b, where the crystal conducts best. That polarisation's ε₁ first rises through zero at 2.56 eV, but with an ε₂ of 6.4 that is too damped to count as a plasmon. The lowest zero that is sharp, or has little loss, is the plasmon at 10.53 eV.", "Up to 8 eV, the mean ε₂ of the transitions between bands has a local peak of 16 at 4.8 eV. For light polarised along b, the ε₂ of the transitions between bands is already over 1 at 0.3 eV, the lowest energy that is looked at, so no onset is given. A clear window, in which it stays under 1 just above the plasmon, is looked for only where the plasmon lies under 5 eV.", "Between 0.5 and 5 eV, a small sphere of it in water absorbs with its most prominent peak at 2.02 eV, where its cross-section for each volume is 43 μm² per μm³ and ε is −3.4 + 4.5i for the polarisation that absorbs most. The sphere's plasmon needs ε₁ near −3.5 and a small ε₂.", "From 2.44 eV to 2.64 eV, ε₁ is negative for one polarisation and positive for another. But to count as hyperbolic it has to be larger in size than ε₂ in both, and no such range is 0.05 eV wide. Within that stretch it comes nearest at 2.60 eV, where ε is 0.38 + 6.2i along a, 0.11 + 6.3i along b and −0.37 + 5.6i along c."]}, "run_times": {"this_property": ["r²SCAN single point with independent-particle optics (12 atoms, 320 k-points, 160-point k-mesh for the optics, 208 bands, k·p interpolation between the k-points): 3.5 min on 4 vCPUs (AMD EPYC)."]}}